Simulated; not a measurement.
{"formula": "TlMgPuBr6", "space_group": "P-31c", "property": "band gap", "method": {"name": "HSE06, without phonons or spin–orbit coupling", "program": "dft", "known_error": "We have no test on such magnets, and in our tests on four magnetic dioxides of actinides HSE06 missed the measured gap by 0.3 eV on average."}, "notes": ["The least direct gap is taken within one spin.", "Spin–orbit coupling, which is left out, splits a partly filled f shell, and may change this gap markedly.", "The remaining notes are on the crystal's structure and ground state.", "A partly filled 5f shell has several states in r²SCAN, and a calculation can end in one that is up to 0.1 eV per atom above the lowest, with another gap and another ranking of the magnetic orders.", "r²SCAN puts the filled 5f levels of plutonium too high and the empty ones too low, so the real gap may be much wider than r²SCAN's, as it was by 1.5 to 2 eV in our tests of three dioxides.", "r²SCAN+rVV10 can choose the wrong magnetic order, or give one to a crystal that really has none."], "caution": "The crystal's structure or ground state is in some doubt; see the notes after the results.", "values": {"band_gap_eV": 3.28, "gap_type": "indirect", "valence_top_at": "Γ", "conduction_bottom_at": "M", "least_direct_gap_eV": 3.35, "least_direct_gap_at": "Γ", "band_gap_with_spin_orbit_eV": null}, "structure": {"cell": {"a": 7.225, "c": 13.715}, "sites": [["Tl", "2b", 0, 0, 0], ["Mg", "2c", "1/3", "2/3", 0.25], ["Pu", "2d", "2/3", "1/3", 0.25], ["Br", "12i", 0.0206, 0.381, 0.1349]], "relaxed_in": "r²SCAN+rVV10", "starting_structure": "a calculated one from the Alexandria database"}, "ground_state": {"method": "r²SCAN+rVV10", "program": "dft", "energy_above_hull_meV_per_atom": 58, "band_gap_eV": 1.06, "band_gap_with_spin_orbit_eV": 0.91, "magnetic_order": "ferromagnetic", "kind_of_order_is_decided_in_this_method": false}, "notes_on_the_results": {"notes": ["Both edges belong to the majority spin.", "HSE06 with spin–orbit coupling isn't set up here for magnets. The change that the coupling makes in r²SCAN+rVV10 would leave a gap of 3.13 eV, but what it does to this partly filled shell there needn't hold in HSE06.", "The remaining notes are on the crystal's structure and ground state.", "The ground state's moments on plutonium are the spins alone, without the orbital moments that spin–orbit coupling brings. The real moments on plutonium, and their order, may be quite different, or they may vanish.", "The magnetic order is undecided, since the lowest states are too close to rank with confidence.", "A distortion to a lower symmetry strains the crystal by up to 0.3% and shifts atoms by up to 0.02 Å, which is averaged out in the structure that is given."]}, "run_times": {"this_property": ["HSE06 single point with band energies, 2 runs (18 atoms, 18 k-points, bands at 4 k-points, spin-polarised): 7.2 to 7.8 min each on 32 vCPUs (Intel Xeon).", "PBEsol+U single point, 2 runs (18 atoms, 4 k-points, spin-polarised): 15 to 39 s each on 4 vCPUs (Intel Xeon).", "PBEsol+U search for the lowest filling of the orbitals (18 atoms, 4 k-points, spin-polarised, light settings): 4.4 min on 4 vCPUs (Intel Xeon).", "Together these used 8.3 vCPU-hours."]}}